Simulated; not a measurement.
{"fragment": "CH3I", "formula": "CH3I", "face": "Mo(111)", "about": "Part of a network of reactions for the thermal atomic layer deposition of Mo on itself. The slab was cut from the crystal at rev-vdW-DF2's lattice (a = 3.149 Å), and is 9.7 Å thick, with its lowest 50% of atoms held. In rev-vdW-DF2 its surface energy is 8% above that of the lowest face that was tried, (110). In rev-vdW-DF2's tests of this slab with Cl, CO and an adatom, a finer k-mesh than the energies' moved an energy of adsorption by up to 0.03 eV (1.5%), a wider cell (where the site was the same) by 0.010 eV (0.6%), and more held layers by 0.06 eV (3.7%), where the percentages are of those energies' mean size.", "method": "Plane-wave PAW DFT. rev-vdW-DF2 made the structures and vibrations, from starts that learned potentials proposed, and r²SCAN+rVV10, optB88-vdW and RPBE are single points on those structures. optB88-vdW is close kin to rev-vdW-DF2, so their agreement shows little, and RPBE has no dispersion, so it binds large fragments too weakly. A star marks what is adsorbed. Each fragment is alone in its cell on a clean face, where a film that grows is crowded and rough. Energies are electronic, with no zero-point energy unless they say so. The slab is Mo84, with its lowest 42 atoms held, in a cell of 1.20 nm² by 27.5 Å, with a dipole correction. Its k-mesh is 2×2 shifted for structures and 3×3 shifted for energies, which are extrapolated from a Gaussian smearing of 0.2 eV. Each energy had a search for lower electronic states. rev-vdW-DF2's also tested for a magnet, and the other methods have spin only where it found one. Free molecules and solids were relaxed in rev-vdW-DF2 too, in cells and meshes of their own, and each method has one cutoff for them and the slab. Atoms count as bonded within 1.22 times the sum of their covalent radii plus 0.1 Å, and hollows of different stacking aren't told apart. Wavenumbers are with the slab held still, so by the reduced mass the stretch of a bond to one of its atoms is too low, by up to about half where that atom is much the lighter.", "search": "The learned potential PET-MAD relaxed 40 starts, which were made by docking it at random sites. It then tried 16 changes to the lowest. Another learned potential relaxed 96 more starts. DFT relaxed 5 of the proposed structures.", "known_errors": ["Against 9 binding energies of H, O and small molecules on Ru, Rh and Ir, derived from measurements, the mean absolute error was 0.33 eV (29% of the mean size) in rev-vdW-DF2, 0.49 (43%) in r²SCAN+rVV10, 0.33 (29%) in optB88-vdW and 0.29 (25%) in RPBE. In rev-vdW-DF2, all of them were too strong. RPBE's error is mostly that of NH₃ and two alkanes, which it binds too weakly or not at all. In rev-vdW-DF2, 7 differences between them of over 0.2 eV (0.61 on average) were 25% off, and 100% had the right sign. So rev-vdW-DF2 missed our pass mark (0.2 eV and 25%, with differences under 50% off and 85% right in sign). Trends between faces are barely tested. No measured case had a halogen, a precursor or a large ligand, or was on Mo or a compound.", "A random 75 early fragments were searched again, about three times as hard and from another seed. In rev-vdW-DF2 that found a state over 0.1 eV lower (3% of a mean formation energy) in 6 of them, by at most 0.8 eV. The larger ones among them had had about 50 to 65 starts on PET-MAD, where later ones have 112."], "first_starts_that_became_something_else_on_PET-MAD": {"CH3* + I*": 22}, "adsorption_energy_eV": {"reaction": "CH3I(g) → CH3I*", "rev-vdW-DF2": -1.15, "r²SCAN+rVV10": -1.33, "optB88-vdW": -1.13, "RPBE": -0.43, "range": "0.90 eV, 89% of their mean size (0.20 eV without RPBE)", "signs": "agree"}, "formation_energy_eV": {"reaction": "CH4(g) + HI(g) → CH3I* + H2(g)", "rev-vdW-DF2": -0.49, "r²SCAN+rVV10": -0.6, "optB88-vdW": -0.49, "RPBE": 0.3, "range": "0.90 eV, 191% of their mean size (0.11 eV without RPBE)", "signs": "differ, but only by RPBE's"}, "desorption": {"about": "Whole, by detailed balance with an ideal gas, assuming that every collision sticks with no barrier, on 15 sites a nm². It may react sooner. The adsorbate's atoms vibrate harmonically on a rigid slab, with imaginary modes and those under 50 cm⁻¹ raised to that, which understates the entropy of what is loosely bound.", "°C": [200, 300, 400], "rev-vdW-DF2_zero_point_change_on_adsorbing_eV": -0.01, "free_energy_of_adsorption_at_10_Pa_eV": {"rev-vdW-DF2": [-0.06, 0.16, 0.37], "r²SCAN+rVV10": [-0.24, -0.02, 0.19], "optB88-vdW": [-0.04, 0.18, 0.39], "RPBE": [0.66, 0.87, 1.09]}, "log10_rate_constant_per_s": {"rev-vdW-DF2": [3.2, 5.2, 6.5], "r²SCAN+rVV10": [1.3, 3.6, 5.2], "optB88-vdW": [3.4, 5.4, 6.7], "RPBE": [10.8, 11.5, 11.9], "range": [9.5, 7.9, 6.7], "range_without_RPBE": [2.1, 1.8, 1.5]}}, "in_rev-vdW-DF2": {"bonded": "I to 3 Mo", "bonds_to_the_slab_Å": {"I5–Mo(s)": [2.89, 2.93, 2.94]}, "own_bonds_Å": {"C1–H2": 1.09, "C1–H3": 1.09, "C1–H4": 1.09, "C1–I5": 2.28}, "bader_charge_e": -0.14, "bader_charges_e": {"C1": -0.19, "H2": 0.04, "H3": 0.04, "H4": 0.04, "I5": -0.06}, "work_function_eV": {"clean": 4.27, "with_it": 3.76}, "d_band_centre_of_the_bonded_atoms_when_clean_eV": -0.13, "largest_move_of_a_slab_atom_Å": 0.07, "wavenumbers_cm-1": "37 48 67 87 93 95 345 746 764 1123 1389 1393 2968 3099 3101", "poses_and_their_eV_above_it_on_the_structures_mesh": [["I to 3 Mo", 0.0], ["I to 3 Mo", 0.12], ["I to 2 Mo", 0.21]], "structure_Å": "C1 0.00 0.00 3.38; H2 -0.11 0.43 4.38; H3 -0.69 -0.82 3.18; H4 1.04 -0.25 3.13; I5 -0.58 1.61 1.87; Mo(s) -0.13 0.33 -0.68; Mo(s) 1.59 2.34 0.03; Mo(s) -2.73 0.84 0.03"}, "run_times": ["a search for a fragment's poses with the learned potential PET-MAD (89 atoms): 168 s on 16 vCPUs (Intel Xeon).", "relaxations with a learned potential, and not DFT (89 atoms): 14 s on one shared H100.", "rev-vdW-DF2 relaxation of a slab, 6 runs (84 to 89 atoms): 71 to 796 s each on 16 vCPUs (AMD EPYC, Intel Xeon).", "rev-vdW-DF2 single point on a slab, with a search for lower electronic states, 3 runs (84 to 89 atoms): 73 to 1,034 s each on 16 vCPUs (AMD EPYC, Intel Xeon).", "r²SCAN+rVV10 single point on a slab, with a search for lower electronic states, 2 runs (84 to 89 atoms): 220 to 740 s each on 16 vCPUs (AMD EPYC, Intel Xeon).", "optB88-vdW single point on a slab, with a search for lower electronic states, 2 runs (84 to 89 atoms): 70 to 308 s each on 16 vCPUs (AMD EPYC, Intel Xeon).", "RPBE single point on a slab, with a search for lower electronic states, 2 runs (84 to 89 atoms): 80 to 227 s each on 16 vCPUs (AMD EPYC, Intel Xeon).", "rev-vdW-DF2 force constants of an adsorbate by finite differences in the DFT code (89 atoms): 1,045 s on 16 vCPUs (Intel Xeon)."]}